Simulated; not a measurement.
{"material": "amorphous Ta₅₇Hf₂₉Al₁₄ oxide", "nominal_atomic_percent": {"Al": 4.35, "Hf": 9.02, "O": 68.9, "Ta": 17.73}, "how_its_cells_were_made": "The learned potential PET-MAD-S 1.6 cooled 6 melts of about 100 atoms (starting temperature 4300 to 4500 K) at 94 to 99 K/ps, with its pressure corrected to DFT's, to 45% of their starting temperature, and then to 300 K in a few ps. VASP, in r²SCAN+rVV10 without spin, then relaxed each glass's atoms and volume at 0 K. Springs kept the hot anions from pairing. So fast a quench leaves more disorder than a real glass has, and the composition may really crystallise or unmix.", "cell": "Number 5 of 6. One cell's values scatter about the glass's.", "atoms_in_the_cell": {"Al": 5, "Hf": 9, "O": 68, "Ta": 17}, "structure": {"method": "A learned potential's quench, last relaxed in r²SCAN+rVV10 by our DFT code.", "cubic_cell_side_angstrom": 10.939, "positions_angstrom": {"Al": [[1.24, 5.78, 3.35], [9.43, 4.34, 10.51], [7.04, 5.01, 9.09], [10.0, 1.1, 0.58], [3.48, 1.97, 9.81]], "Hf": [[0.14, 8.95, 0.08], [1.24, 3.8, 0.72], [1.19, 4.05, 8.43], [2.33, 7.62, 8.06], [10.47, 9.66, 2.88], [10.12, 4.64, 5.8], [9.16, 2.0, 3.89], [1.18, 10.91, 8.64], [9.57, 9.81, 5.92]], "O": [[8.97, 5.39, 0.91], [9.81, 8.0, 9.88], [8.31, 1.43, 8.14], [3.97, 0.1, 5.72], [5.61, 1.55, 7.21], [1.22, 4.55, 6.38], [7.68, 10.5, 6.26], [0.59, 1.95, 8.28], [5.09, 5.27, 5.64], [3.29, 3.63, 7.42], [3.92, 9.83, 1.82], [6.9, 7.55, 5.52], [6.3, 2.05, 1.48], [6.45, 8.41, 10.68], [2.18, 3.1, 9.96], [10.18, 3.77, 7.72], [1.18, 10.18, 1.6], [1.83, 0.5, 3.69], [8.71, 5.59, 9.32], [7.25, 1.43, 3.92], [2.35, 4.58, 4.09], [4.2, 1.18, 2.94], [5.04, 2.7, 9.93], [2.92, 6.65, 6.4], [8.96, 5.93, 6.73], [8.77, 9.33, 4.01], [1.84, 1.36, 5.91], [7.99, 5.12, 4.63], [2.57, 5.77, 9.12], [2.0, 9.51, 7.06], [0.52, 6.62, 7.94], [10.63, 5.94, 4.23], [10.88, 8.01, 1.89], [7.7, 9.59, 8.89], [7.75, 3.59, 10.14], [0.35, 5.08, 2.01], [8.12, 7.08, 2.82], [6.79, 6.78, 8.02], [9.0, 2.97, 5.77], [0.21, 4.78, 10.08], [10.48, 10.78, 7.56], [0.07, 0.06, 10.38], [1.9, 2.38, 2.14], [3.04, 0.82, 0.08], [3.68, 2.87, 5.07], [8.96, 3.66, 2.88], [5.44, 7.4, 3.1], [6.03, 9.89, 3.88], [3.08, 0.99, 8.36], [3.77, 7.44, 0.72], [9.26, 9.7, 0.9], [6.27, 0.37, 9.83], [6.67, 10.4, 1.47], [1.54, 8.96, 9.53], [9.94, 0.84, 5.43], [9.35, 8.36, 7.17], [5.62, 5.47, 10.08], [3.05, 4.83, 0.77], [8.36, 0.95, 10.88], [4.17, 7.67, 9.02], [5.45, 9.65, 7.72], [0.37, 9.52, 4.75], [9.98, 0.77, 2.4], [2.39, 6.97, 2.99], [3.14, 9.04, 4.21], [0.19, 3.03, 4.34], [6.87, 4.32, 7.48], [10.33, 2.81, 0.36]], "Ta": [[9.26, 5.5, 2.7], [1.92, 2.45, 4.16], [7.05, 8.25, 3.86], [2.73, 0.36, 1.83], [6.97, 5.6, 6.1], [3.81, 1.72, 6.67], [3.8, 8.06, 2.55], [9.68, 6.95, 8.32], [3.88, 5.96, 10.51], [7.65, 9.98, 10.86], [5.99, 8.24, 8.85], [9.85, 1.83, 7.2], [6.67, 2.11, 10.65], [6.8, 0.12, 7.75], [2.27, 10.24, 5.26], [5.98, 0.58, 2.88], [3.22, 4.87, 5.87]]}}, "density": {"method": "The volume that VASP's r²SCAN+rVV10 gave after the learned potential's quench.", "known_error": "It was 4% from the measured density (root mean square) in 45 oxide glasses and dense films.", "g_per_cm3": 7.49}, "thermal_conductivity": {"method": "Calculated by the harmonic theory of Allen and Feldman, in r²SCAN+rVV10 without spin, by our plane-wave PAW DFT code. That relaxed the cell's atoms again at its volume, to 0.003 eV/Å, and found its force constants by perturbation theory, at 500 eV and Γ. They were interpolated to 4×4×4 wavevectors, with the long-ranged forces of the Born charges. A mode's diffusivity sums its couplings to the others by the heat flux, and we gave that sum's delta function a Gaussian's standard deviation of 1.2 meV, which is four spacings of the lower half of the modes. The modes have Bose–Einstein statistics, and the structure is frozen at every temperature. Anharmonicity, the long free paths of sound waves, any electrons' heat and a film's interfaces are left out.", "known_error": "It usually reads low, and it failed its check on films. For about 55 bulk oxide glasses at room temperature, it gave a median 0.8 of the measured value, and 0.65 to 1.1 for eight in ten. About a quarter of those were measured as diffusivities, which we multiplied by our own heat capacities. For 19 oxide and nitride films the median was 0.8 too, but that range was 0.5 to 1.6, and it predicted the changes between one laboratory's films no better than assuming none. In–Zn and In–Ga–Zn oxides read 0.45 to 0.75, and no oxide of Hf or Zr could be checked. Other temperatures are nearly unchecked, and the cold values can be much lower still, as Si₃N₄'s was at 100 K.", "at_300_k_w_per_m_k": 0.677, "along_x_y_and_z_at_300_k_w_per_m_k": [0.689, 0.636, 0.705], "by_temperature_w_per_m_k": {"100 K": 0.333, "150 K": 0.456, "200 K": 0.551, "250 K": 0.623, "300 K": 0.677, "400 K": 0.748, "500 K": 0.789, "600 K": 0.815}}, "dielectric_response": {"method": "Perturbation theory in r²SCAN+rVV10 by our DFT code, on a shifted 2×2×2 mesh, with the ions' part from the harmonic modes at Γ. One soft mode can dominate that part in a cell.", "known_error": "These weren't themselves checked against measurements. In 356 oxide cells both constants were a median 2% above those of a method in VASP, whose static constant erred by about 25% against measured oxides. That one was 1.6 to 1.8 times too high for five of nine films with much La or Zr, and only 0.4 to 0.6 of the four highest measured constants, those of Nb₂O₅, SrTa₂O₆, LaLuO₃ and a bismuth borate.", "electronic_dielectric_constant": 4.02, "static_dielectric_constant": 15.0, "mean_born_charges_e": {"Al": 3.29, "Hf": 5.15, "O": -2.35, "Ta": 5.72}}, "run_times": ["r²SCAN+rVV10 relaxation, perturbation theory with a field and Allen–Feldman sums in our DFT code (99 atoms): 602 s on 16 vCPUs (AMD EPYC)."]}